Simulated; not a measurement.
{"formula": "LaFeGa3", "space_group": "Pm-3m", "property": "optical response and colour of a metal", "method": {"name": "r²SCAN", "program": "dft", "known_error": "In our tests on 21 metals, its reflectance near 633 nm missed the measured one by 4 percentage points in the median, but by 19 to 28 in copper, TiN and AuAl₂, and in an earlier test by 38 in VN."}, "notes": ["The spectrum is that of independent particles, without local fields or spin–orbit coupling. The free electrons' damping isn't calculated, but taken as 0.1 eV. The transitions between bands are smeared by 0.1 eV, and their lifetimes, which would smooth peaks and dips, are left out.", "A reflectance is a flat surface's at normal incidence, and the colour is that of its mirror reflection in daylight. They and ε are means over polarisations. The film is free-standing and has that mean ε, and the sunlight is AM1.5G. The sphere is far smaller than the wavelength, and a value for a range is a mean over photon energy. The dip is the lowest clear local minimum from 390 to 750 nm, and its place is only rough.", "The lowest plasmon is taken as the first energy at which ε₁ rises through zero with an ε₂ under 2, or under 5 if that zero is sharp. The strongest peak of energy loss can lie far higher. Over 8 eV ε₁ often grazes zero, so the plasmon can be many eV wide, and another zero could have counted. Its energy hasn't been tested against measurement.", "The remaining notes are on the crystal's structure and ground state.", "r²SCAN puts the magnetic metals Cr, Fe and Co too low in energy beside many of their compounds, so one that has been made can seem unstable, most of all where that element is among its competing phases.", "r²SCAN can give a metal moments that are too large, or that the real one lacks, and can choose the wrong order."], "caution": "Some of these results are doubtful; see the notes after them.", "values": {"unscreened_plasma_energy_of_free_electrons_eV": 1.87, "lowest_plasmon_eV": 13.4, "interband_onset_eV": null, "reflectance_percent": {"450 nm": 46, "550 nm": 48, "633 nm": 52, "650 nm": 53}, "permittivity_at_633_nm": {"ε1": 2.8, "ε2": 20}, "dip_in_reflectance": {"wavelength_nm": 480, "reflectance_percent": 43}, "interband_ε2": {"0.5 eV": 26, "0.75 eV": 39, "1 eV": 35, "1.25 eV": 26, "1.5 eV": 27, "2 eV": 19, "3 eV": 21, "5 eV": 10}, "colour_CIELAB": {"L*": 75, "a*": 4, "b*": 2, "C*": 4}, "sunlight_absorbed_by_an_opaque_piece_percent": 47, "daylight_through_a_10_nm_film_percent": 26, "width_of_hyperbolic_range_eV": null, "absorption_of_a_small_sphere_in_water_um2_per_um3": {"400 to 700 nm": 12, "700 to 1350 nm": 4.2}, "mean_interband_ε2_from_800_to_2500_nm": 32}, "structure": {"cell": {"a": 4.617}, "sites": [["La", "1a", 0, 0, 0], ["Fe", "1b", 0.5, 0.5, 0.5], ["Ga", "3c", 0, 0.5, 0.5]], "relaxed_in": "r²SCAN", "starting_structure": "a calculated one from the Alexandria database"}, "ground_state": {"method": "r²SCAN", "program": "dft", "energy_above_hull_meV_per_atom": 152, "magnetic_order": "antiferromagnetic"}, "notes_on_the_results": {"notes": ["The free electrons' plasma energy is 1.87 eV (1.9 along a, 1.9 along b and 1.7 along c). The mean ε₁ first rises through zero at 0.24 eV, but with an ε₂ of 48 that is too damped to count as a plasmon. The lowest zero that is sharp, or has little loss, is the plasmon at 13.40 eV.", "Up to 8 eV, the mean ε₂ of the transitions between bands has local peaks of 45 at 0.8 eV, 32 at 1.6 eV and 22 at 3.1 eV. It is already over 1 at 0.3 eV, the lowest energy that is looked at, so no onset is given. A clear window, in which it stays under 1 just above the plasmon, is looked for only where the plasmon lies under 5 eV.", "At 633 nm, by axis, ε is −1.6 + 20i along c, 5.0 + 19i along b and 5.0 + 19i along a. Depending on the polarisation, the reflectance runs from 50 to 55%, a contrast of 6 points by the unrounded values.", "Between 0.5 and 5 eV, a small sphere of it in water absorbs with its most prominent peak at 2.38 eV, where its cross-section for each volume is 14 μm² per μm³ and ε is 2.1 + 11i for the polarisation that absorbs most. By 5 eV that cross-section has risen further, to 53. The sphere's plasmon needs ε₁ near −3.5 and a small ε₂.", "From 1.68 eV to 2.25 eV, ε₁ is negative for one polarisation and positive for another. But to count as hyperbolic it has to be larger in size than ε₂ in both, and no such range is 0.05 eV wide. Within that stretch it comes nearest at 1.80 eV, where ε is −6.7 + 27i along c and 5.4 + 21i along b.", "These are the figures of the magnetic order that is given, and can change much with that order. The plasma energy and colour can be far off if the moments are false. Its magnetic order, with its orbitals, has less symmetry than the structure, and so adds to any difference between polarisations. Domains, or warmth, would average that part out. r²SCAN misplaces the f levels of La, so the transitions from or to them are unreliable.", "The order of its spins splits polarisations that the structure makes alike, so its contrast between polarisations and any hyperbolic range may owe something to that order, and aren't given as values.", "The remaining notes are on the crystal's structure and ground state.", "In its magnetic order, a distortion strains the crystal by up to 0.3%, which is averaged out in the structure that is given."]}, "run_times": {"this_property": ["r²SCAN single point with independent-particle optics (10 atoms, 486 k-points, 158 bands, k·p interpolation between the k-points, spin-polarised): 73 s on 16 vCPUs (AMD EPYC)."]}}